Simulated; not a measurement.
{"formula": "LaSe2F", "space_group": "C2/m", "property": "relaxed structure and formation energy", "method": {"name": "r²SCAN", "program": "dft", "known_error": "On compounds other than oxides and halides in our tests, it missed measured formation enthalpies by 0.06 eV per atom and volumes by 1.6% on average. Its competing phases and elements may have used any of our builds. Put on one zero, their energies agreed within 0.13 meV per atom in nine of ten, but about one magnetic run in fifty ended in another state."}, "notes": ["A learned potential took the relaxation's first steps, and DFT finished it. No distortion of lower symmetry was looked for, except any that an order of spins or orbitals brings, so the crystal may be unstable against one.", "The hull is built from a list of measured and predicted phases of these elements, in the same method. Most of those were relaxed by a learned potential and then loosely by DFT, which in a few left the potential's cell as it was.", "A label such as Se1 counts that element's sites, in the structure's order.", "The formation energy is relative to double hcp La, trigonal Se and F₂ molecules.", "Our list of phases has no other structure of this formula, so none was compared."], "caution": "Some of these results are doubtful; see the notes after them.", "values": {"formation_energy_eV_per_atom": -2.446, "energy_above_hull_meV_per_atom": 74, "cohesive_energy_eV_per_atom": 4.91, "band_gap_eV": 0.58, "gap_is_direct": false, "least_direct_gap_eV": 0.77, "density_g_per_cm3": 5.72, "volume_Å3_per_atom": 22.94, "magnetic_order": "none", "dimensions_of_bonding": 3, "is_polar": false, "nearest_neighbours_Å": {"Se–Se": 2.39, "La–F": 2.44}, "neighbours": {"La": "3 F at 2.44 Å and 7 Se at 3.17 to 3.38 Å [1 more Se at 4.14 Å]", "Se1": "1 Se at 2.39 Å and 4 La (2 at 3.23 and 2 at 3.38 Å)", "Se2": "1 Se at 2.40 Å and 3 La (2 at 3.17 and 1 at 3.20 Å)", "F": "3 La at 2.44 Å"}, "lowest_mixture_of_other_formulas": [{"formula": "La2SeF4", "space_group": "R-3m", "share_of_atoms": 0.438, "formation_energy_eV_per_atom": -4.026, "structure_is_by_analogy": true}, {"formula": "LaSe2", "space_group": "P2_1/c", "share_of_atoms": 0.375, "formation_energy_eV_per_atom": -2.02, "structure_is_from": "the Materials Project"}, {"formula": "Se", "share_of_atoms": 0.188}], "energy_above_that_mixture_meV_per_atom": 74}, "structure": {"cell": {"a": 10.972, "b": 4.119, "c": 9.624, "beta": 122.45}, "sites": [["La", "4i", 0.1225, 0, 0.2827], ["Se", "4i", 0.3825, 0, 0.9796], ["Se", "4i", 0.4422, 0, 0.353], ["F", "4i", 0.2506, 0, 0.582]], "relaxed_in": "r²SCAN", "before_relaxation": {"source": "a calculated one from the Alexandria database", "space_group": "C2/m", "cell": {"a": 11.042, "b": 4.134, "c": 9.625, "beta": 122.46}, "sites": [["La", "4i", 0.1226, 0, 0.2823], ["Se", "4i", 0.383, 0, 0.9816], ["Se", "4i", 0.4426, 0, 0.3508], ["F", "4i", 0.2504, 0, 0.5834]]}}, "notes_on_the_results": {"notes": ["With a gap as narrow as this crystal's, r²SCAN can put the wrong valley lowest, as it does in Ge.", "Through its 7 Se and 3 F, La shares faces with 3 La, edges with 4 La, and corners with 4 La.", "No moments survive from a start with parallel spins.", "The band gap is indirect, from a point near k = (0.33, 0, −0.12) to the zone-boundary point k = (1, 0, 0). The least direct gap lies at the zone-boundary point k = (1, 0, 0). Here k is in the reciprocal axes of the conventional cell.", "At its size, the gap in r²SCAN is typically 20 to 40% too narrow, by our tests, and can be under half the real one."]}, "run_times": {"relaxation_and_ground_state": ["The learned potential PET-MAD, first guess at the structure, which DFT may not use (8 atoms): 8 s on 4 vCPUs (AMD EPYC).", "r²SCAN single point, 3 runs (8 atoms): from 13 s to 24 s (both of those: 240 k-points) on 4 vCPUs (Intel Xeon), summing to 52 s.", "r²SCAN relaxation (8 atoms, 120 k-points, 5 steps): 11 s on 16 vCPUs (Intel Xeon).", "r²SCAN single point with band energies (8 atoms, 144 k-points, bands at 180 k-points): 9 s on 16 vCPUs (Intel Xeon).", "r²SCAN single point with band energies (8 atoms, 144 k-points, bands at 11 k-points): 20 s on 4 vCPUs (Intel Xeon).", "Together these used 11 vCPU-minutes."]}}